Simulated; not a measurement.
{"formula": "Sb2Se3", "space_group": "C2/m", "property": "vacancy", "of": {"defect": "Sb vacancy", "site": ["Sb", "4i", 0.1142, 0, 0.4524], "charge": 0}, "method": {"name": "r²SCAN+rVV10 supercell, relaxed in a fixed cell", "program": "dft", "known_error": "In 25 pure metals the vacancy's energy was 0.3 eV from the measured one on average and up to 1.1 eV off, and five vacancies other than O's in compounds with a gap were 0.2 to 1.1 eV too low; no alloy or metallic compound was checked, and of magnetic compounds only two oxides, whose O vacancies were 0.3 and 0.9 eV too high."}, "notes": ["It is in a supercell of 60 atoms that repeats every 12.0 Å.", "In the compound the chemical potential of Sb is at most its element's, and wherever it is lower, the vacancy costs less by as much.", "This functional tends to spread holes that may really be localised, with a distortion and a deep level, and no starting structure was made to localise a single one.", "Only the neutral defect was calculated, though in a crystal with a gap a charged one may cost less.", "An element's sites are numbered in the order in which the structure lists them.", "The values leave out spin–orbit coupling.", "The remaining notes are on the crystal's structure and ground state.", "Without spin–orbit coupling, a narrow gap in r²SCAN+rVV10 of a compound of Sb, Te, Hg or Tl can be too wide as well as too narrow."], "caution": "Some of these results are doubtful; see the notes after them.", "structure": {"cell": {"a": 14.096, "b": 4, "c": 9.913, "beta": 96.68}, "sites": [["Sb", "4i", 0.1142, 0, 0.4524], ["Sb", "4i", 0.3044, 0, 0.8632], ["Se", "4i", 0.1245, 0, 0.9616], ["Se", "4i", 0.2761, 0, 0.3452], ["Se", "4i", 0.4689, 0, 0.7088]], "relaxed_in": "r²SCAN+rVV10", "starting_structure": "a guess, made by putting other elements into another crystal's structure, and relaxing or resizing it with learned potentials"}, "values": {"formation_energy_with_its_atom_put_in_its_element_eV": 1.89, "the_same_with_no_atom_moved_eV": 2.8, "element_as": "rhombohedral Sb (space group R-3m)", "change_of_net_moment_muB": null}, "ground_state": {"method": "r²SCAN+rVV10", "program": "dft", "energy_above_hull_meV_per_atom": 16, "magnetic_order": "none"}, "notes_on_the_results": {"notes": ["Of the sites that DFT relaxed, the cheapest is Sb1.", "Relaxing moves the nearest atoms: 5 Se by between 1.11 Å inwards and 0.28 Å outwards. The only distance that shortens by 0.4 Å or more, to under 3.6 Å, is Se–Se, from 3.97 to 2.37 Å.", "It has no moment in this cell, where both spins share an odd number of electrons equally, though a lone vacancy would have at least one unpaired. The crystal's gap in r²SCAN+rVV10 is 0.60 eV, and the vacancy leaves 1.0 holes in the valence band or near it. Electrons or holes crowd the band of so small a cell, and an estimate of that, 0.11 eV, has been taken off the energy. Even so, the vacancy's energy can lie 0.5 eV from a lone one's.", "A learned potential (PET-OMat) gave DFT its first guesses. It also pushed the atoms around this vacancy to look for other minima, and the lowest that it reached in that way led DFT to the form that counts. Such a search can miss a still lower one. Eight further starting structures for DFT had a new bond between two of the vacancy's anions. Those gave no clearly lower form. Also relaxed: Sb1 from a starting structure with bonded anions, 0.01 eV higher (its largest move is Se's 0.99 Å and its shortest new contact is Se–Se at 2.41 Å); Sb2 from a pushed guess, 0.02 eV higher (its largest move is Se's 0.98 Å and its shortest new contact is Se–Se at 2.36 Å); Sb1 from its first guess, 0.05 eV higher (its largest move is Se's 0.62 Å); Sb1 from the undistorted crystal, 0.07 eV higher; Sb2 from its first guess, 0.07 eV higher; Sb2 from a starting structure with bonded anions, 0.39 eV higher; Sb2 from a starting structure with bonded anions, 0.45 eV higher; Sb1 from a starting structure with bonded anions, 0.91 eV higher.", "The remaining notes are on the crystal's structure and ground state.", "The crystal lies 16 meV per atom above another structure of this formula, a measured one (COD 1537807) in space group Pnma, whose strongest bonds, judged by their lengths, form chains."]}, "run_times": {"this_property": ["The learned potential PET-OMat, relaxations of a supercell with a vacancy (59 atoms, 2 defect positions): 33 s on 16 vCPUs (Intel Xeon).", "r²SCAN+rVV10 relaxation in a fixed cell, 14 runs (9 k-points): from 63 s (59 atoms, 6 steps) to 2.8 min (59 atoms, 10 steps) on 16 vCPUs (AMD EPYC), summing to 27 min.", "r²SCAN+rVV10 single point, 35 runs: from 10 s (10 atoms, 180 k-points) to 3.1 min (59 atoms, 9 k-points, spin-polarised) on 16 vCPUs (AMD EPYC), summing to 58 min.", "r²SCAN+rVV10 single point (10 atoms, 54 k-points): 21 s on 4 vCPUs (AMD EPYC).", "Together these used 23 vCPU-hours.", "Its runs, timed or not, include those on the perfect crystal, but not any shared ones behind its element's energy."]}}